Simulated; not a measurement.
{"formula": "CaAuAs", "space_group": "P6_3/mmc", "property": "electric field gradients and quadrupole couplings", "method": {"name": "r²SCAN", "program": "dft", "known_error": "These runs use's own PAW data, which differ from the ground state's."}, "notes": ["The gradients are for atoms at rest. Vzz is the tensor's principal value of largest size. A coupling is the size of eQVzz/h, for the isotope's tabulated quadrupole moment Q (Stone, IAEA, INDC(NDS)-0833, 2021).", "Spin–orbit coupling is left out, which can move the gradients at and beside Au. In our tests it moved some heavy elements' by next to nothing, and Bi's in Bi₂Se₃ by over half."], "caution": "Some of these results are doubtful; see the notes after them.", "structure": {"cell": {"a": 4.41, "c": 7.968}, "sites": [["Ca", "2a", 0, 0, 0], ["Au", "2c", "1/3", "2/3", 0.25], ["As", "2d", "1/3", "2/3", 0.75]], "relaxed_in": "r²SCAN", "starting_structure": "a calculated one from the Materials Project"}, "values": {"sites": {"Ca": {"Vzz_1e21_V_per_m2": 0.14, "asymmetry": 0.0, "isotope": "43Ca", "quadrupole_coupling_size_MHz": 0.136, "highest_NQR_line_MHz": 0.029}, "Au": {"Vzz_1e21_V_per_m2": 41.9, "asymmetry": 0.0, "Vzz_axis": "along c", "isotope": "197Au", "quadrupole_coupling_size_MHz": 554, "highest_NQR_line_MHz": 277}, "As": {"Vzz_1e21_V_per_m2": -15.5, "asymmetry": 0.0, "isotope": "75As", "quadrupole_coupling_size_MHz": 117, "highest_NQR_line_MHz": 58.4}}}, "ground_state": {"method": "r²SCAN", "program": "dft", "energy_above_hull_meV_per_atom": 0, "magnetic_order": "none"}, "notes_on_the_results": {"notes": ["By Löwdin's projections in the DFT code, Au's d orbitals hold 9.65 electrons, and dxy + dx²−y² − (dxz + dyz)/2 − dz² is −0.07, with z along the axis of Vzz. These counts move charge from anions to cations, so they compare only between sites with like neighbours, and to about 0.03 electron. A positive imbalance makes Vzz more positive, but uneven p orbitals, which aren't counted, often outweigh it.", "The gradient at Au is less sure than the known error says. Those of linear gold(I) were 11 to 38% too small, and those of square-planar gold(III) up to 1.9 mm/s off, most of all where the measured one is near zero.", "At Ca and As, a coarser mesh of k-points may change the gradient by up to a quarter, or by 0.04 × 10²¹ V/m² where it is small."]}, "run_times": {"this_property": ["r²SCAN single point with electric field gradients (6 atoms, 3,971 k-points): 44 s on 4 vCPUs (Intel Xeon).", "r²SCAN single point with electric field gradients on a coarser k-mesh as a check (6 atoms, 1,800 k-points): 24 s on 4 vCPUs (Intel Xeon).", "r²SCAN single point (6 atoms, 847 k-points): 7 s on 4 vCPUs (AMD EPYC).", "Together these used 5.0 vCPU-minutes."]}}